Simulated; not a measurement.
{"formula": "Mg2SnS4", "space_group": "Pnma", "property": "point defect", "of": {"defect": "N on S's site", "site": ["S", "4c", 0.4078, 0.25, 0.3036]}, "method": {"name": "r²SCAN supercell at one k-point, searched from several starting structures in PBEsol, corrected for its size, and set against HSE06's band edges", "program": "VASP 6.6.1, with our DFT code for the band edges and the permittivity, and pydefect 0.10.1 for the correction", "known_error": "Twenty-four acceptors' levels were 0.26 eV from measured ones on average, and mostly too deep, and localised holes were up to 0.8 eV too deep; formation energies were 0.5 eV off for Schottky and Frenkel pairs, nearly all in halides, and a like calculation of neutral oxygen vacancies was 0.8 eV off."}, "notes": ["N₂ is taken as no richer than at 1000 K and 1 bar, and all else is at 0 K.", "The remaining notes are on the crystal's structure and ground state.", "The gap in r²SCAN is typically 20 to 30% too narrow, by our tests."], "caution": "Some of these results are doubtful; see the notes after them.", "values": {"host_band_gap_eV": 3.24, "stable_charges": [3, 0, -1], "transition_levels": [{"charges": "+3/0", "above_valence_band_eV": 0.6, "below_conduction_band_eV": 2.64}, {"charges": "0/-1", "above_valence_band_eV": 0.85, "below_conduction_band_eV": 2.39, "kind": "hole localised at the defect"}], "formation_energy_with_fermi_level_at_valence_band_top_eV": {"+3": 1.73, "+2": 2.93, "+1": 3.46, "0": 3.53, "-1": 4.38}, "formation_energy_with_fermi_level_in_mid_gap_eV": 2.76, "growth_for_these_energies": {"favours_the_defect": "most", "chemical_potentials_from_elements_at_0_K_eV": {"N": -1.03, "S": -0.49}, "in_equilibrium_with": ["the phases into which the crystal would decompose, in its place", "N₂ gas at 1000 K and 1 bar", "solid SnS₂ from the Materials Project", "solid Sn₂S₃ from the Materials Project"]}, "unpaired_electrons": {"+3": 0, "0": 1, "-1": 0}, "capture_of_a_carrier": {"charge_before": 0, "captures": "electron", "zero_phonon_line_eV": 2.39, "relaxation_energy_eV": 0.79, "mean_phonon_energy_meV": 32, "huang_rhys_factor": 24.5, "classical_barrier_to_nonradiative_capture_eV": 0.8, "emission_peak_if_radiative_eV": 1.6, "emission_width_at_300_K_eV": 0.51}}, "structure": {"cell": {"a": 13.011, "b": 7.541, "c": 6.242}, "sites": [["Mg", "4a", 0, 0, 0], ["Mg", "4c", 0.2306, 0.25, 0.4987], ["Sn", "4c", 0.41, 0.25, 0.9247], ["S", "4c", 0.0752, 0.25, 0.7511], ["S", "4c", 0.4078, 0.25, 0.3036], ["S", "8d", 0.1683, 0.5041, 0.2428]], "relaxed_in": "r²SCAN", "starting_structure": "a calculated one from the Materials Project"}, "ground_state": {"method": "r²SCAN", "program": "our DFT code", "energy_above_hull_meV_per_atom": 10, "magnetic_order": "none"}, "notes_on_the_results": {"notes": ["Charges from +3 to −1 were calculated, in a supercell of 56 atoms whose images lie 9.8 Å apart. There, at one mean-value k-point, away from Γ, VASP relaxed 20 defect structures with PBEsol, and then, with r²SCAN, the best at each charge that the defect held. A relaxation stops, often at its first step in the second functional, once it is predicted to gain under 4 meV more in the first or 8 meV in the second, and that gain is counted. One that runs out of steps may have up to 50 meV left. The size correction (after Kumagai and Oba) uses a static permittivity of 9.5 to 10.8 by axis. Of three sites it is on the one that is lowest at a charge of −1, by 0.37 and 0.49 eV in PBEsol. Its other charges were started only there, and on another site its levels may differ.", "Aligned by the mean electrostatic potential, HSE06's valence-band top lies 0.42 eV below r²SCAN's, and its conduction-band bottom 0.14 eV above r²SCAN's, whose gap is 2.69 eV with the supercell's settings. These values leave out spin–orbit coupling, which hardly changes the ground state's gap. Unless it is said below, a deep level stays put while those edges move, so its depth changes by that edge's shift.", "The level (+3/0) takes more than one electron at once (negative U), and there the charge +2 lies 0.60 eV higher and +1 lies 0.53 eV higher. At the level (0/−1) the hole is localised on a single N (one with 3 Mg and 1 Sn neighbours). Its energy is taken from the orbital that it empties, in the distorted cell with that orbital filled, since r²SCAN would spread it out, and moves with the valence-band top from r²SCAN to HSE06.", "At a charge of −1, it has 1 Sn at 2.01 Å and 3 Mg at 2.12 to 2.15 Å, where S had 1 Sn at 2.37 Å and 3 Mg at 2.55 to 2.61 Å. At a charge of +3, it has 1 S at 1.71 Å, 2 Mg at 2.16 to 2.26 Å and 1 Sn at 2.16 Å, where S had 1 Sn at 2.37 Å and 3 Mg at 2.55 to 2.61 Å (of which 1 Mg is now 3.68 Å away), and lies 0.5 Å off the site, and one S atom has moved 2.1 Å towards the defect's site, and two S have formed a bond of 2.10 Å. At a charge of 0 the defect has the localised hole. 70% of its orbital is on one N. The N's bond to Sn, of 2.01 Å, lengthens by 0.07 Å, and its 3 bonds to Mg, of 2.12 to 2.15 Å, lengthen by between 0.10 and 0.26 Å.", "At a charge of +1 it or the atoms near it can rearrange, but the best such structure that was found misses being stable by 0.53 eV where it comes nearest: it has 1 S at 1.79 Å, 2 Mg at 2.19 Å and 1 Sn at 2.18 Å, where S had 1 Sn at 2.37 Å and 3 Mg at 2.55 to 2.61 Å (of which 1 Mg is now 3.27 Å away), and lies 0.5 Å off the site, and one S atom has moved 1.7 Å towards the defect's site.", "These energies put the crystal 10 meV per atom above its competing phases of other formulas, which is within the functional's error, so it is taken as level with them, which narrows the chemical potentials' range or fixes them.", "At a charge of 0 the defect can capture an electron from the conduction-band bottom, which frees 2.39 eV. The atoms then move, by 2.5 amu^½ Å in mass-weighted distance, and give 0.79 eV to phonons, so the emission peaks at 1.60 eV. Of that relaxation, 0.19 eV is the correction for the cell's size, mostly for the ions' polarisation beyond it. The motion and its forces are only those within the cell. By the forces that set off that motion, the phonons' mean energy is 32 meV, and so the Huang–Rhys factor is 24. That makes the band 0.38 eV wide at half its height in the cold, and 0.51 eV at 300 K. The two states' parabolas cross 0.80 eV up, which is the classical barrier to capture without light. Any error in HSE06's gap passes into these energies. Stiff modes rule the phonons' mean energy, so the Huang–Rhys factor is a lower bound. The electron is taken from its band's edge, though by this method it first traps itself in this crystal, by 0.33 eV, which would lower the zero-phonon line by as much. In our tests in GaN, this method's emission peaks were 0.15 to 0.9 eV too low.", "Only the nearest neighbours are listed, so longer bonds may be left out. HSE06 often makes so wide a gap too narrow, by a few tenths of an eV or, in the widest, by over 2 eV, so levels may lie further from one edge or both than is given, and one just inside the true gap may be missed. The edges' error also passes into the formation energies of charged states, and of those with a shallow or localised carrier."]}, "run_times": {"this_property": ["Our DFT code, r²SCAN single point (28 atoms, 18 k-points): 11 s on 4 vCPUs (AMD EPYC).", "Our DFT code, HSE06 single point (28 atoms, 18 k-points): 98 s on 32 vCPUs (Intel Xeon).", "Our DFT code, r²SCAN single point with band energies (28 atoms, 32 k-points, bands at 4 k-points): 16 s on 4 vCPUs (AMD EPYC).", "Our DFT code, r²SCAN DFPT Γ-point phonons, permittivity and Born charges with their ground state (28 atoms, 24 k-points, further k-points of its own for the field's response): 2.8 min on 16 vCPUs (AMD EPYC).", "pydefect, finite-size charge corrections, 30 runs: 2 to 3 s each on 4 vCPUs (Intel Xeon), summing to 64 s.", "Its runs, timed or not, include those on the perfect crystal, and any on an element, but not those behind its hull of competing phases."]}}